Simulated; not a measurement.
{"formula": "Y3CuSnS7", "space_group": "P6_3", "property": "surface energy and band edges", "of": {"face": "(0 0 0 1)", "terminations": ["half a plane of S, with Cu at 0.88 Å beneath it as cut", "half a plane of S, with S at 0.38 Å beneath it as cut"]}, "method": {"name": "r²SCAN on a slab", "program": "dft"}, "notes": ["The cut leaves half of one plane on each side, and a face that ends in a whole plane can have very different values.", "The cut breaks 9.1 Y–S (2.75 to 3.16 Å) and 3.0 Sn–S (2.38 to 2.40 Å) bonds per nm², for the two new faces together.", "The slab's two sides differ, so its energy and stress are their means, and any pair of numbers is in the order of the terminations.", "The slab is bare and stoichiometric. A learned potential (PET-OMat) chose its cut.", "The values leave out spin–orbit coupling.", "The remaining notes are on the crystal's structure and ground state.", "r²SCAN puts Cu's and Ag's filled d levels too high, so such a compound's gap is typically 0.6 to 1.1 eV too narrow, and can close."], "caution": "Some of these results are doubtful; see the notes after them.", "values": {"mean_surface_energy_J_per_m2": null, "ionisation_energy_eV": null, "electron_affinity_eV": null}, "structure": {"cell": {"a": 9.736, "c": 6.259}, "sites": [["Y", "6c", 0.1526, 0.3602, 0], ["Cu", "2a", 0, 0, 0.3847], ["Sn", "2b", "1/3", "2/3", 0.5648], ["S", "2b", "1/3", "2/3", 0.184], ["S", "6c", 0.0831, 0.5612, 0.7449], ["S", "6c", 0.1161, 0.2607, 0.4173]], "relaxed_in": "r²SCAN", "starting_structure": "a calculated one from the Materials Project", "slab": {"atoms": 144, "thickness_A": 18.8, "surface_cell": {"a": 9.74, "b": 16.86, "gamma": 90.0}}}, "ground_state": {"method": "r²SCAN", "program": "dft", "energy_above_hull_meV_per_atom": 15, "magnetic_order": "none"}, "notes_on_the_results": {"notes": ["As cut, the slab has an electric field inside, from a polar cut or from charge that passes between its sides, and it wasn't relaxed. Another termination of this face needn't have one. Such a field tilts a slab's levels, and makes its energy depend on its thickness. So its figures are unreliable, and none is given as a value."], "on_the_method": {"known_error": "None applies, since it gives no value."}}, "run_times": {"this_property": ["The learned potential PET-OMat, first guess at the structure, which DFT may not use (24 atoms): 10 s on 4 vCPUs (AMD EPYC).", "The learned potential PET-OMat, screening and relaxations of candidate slabs, 5 runs (at most 128 atoms): from 74 s (1 face) to 7.8 min (13 faces) on 16 vCPUs, summing to 14 min.", "r²SCAN relaxation in a fixed cell, 8 runs (cell with vacuum): from 17 s (48 atoms, 6 k-points, 6 steps) to 2.3 min (120 atoms, 3 k-points, 8 steps) on 16 vCPUs, summing to 9.3 min.", "r²SCAN single point, 25 runs: from 15 s (72 atoms, 2 k-points, cell with vacuum) to 20 min (144 atoms, 24 k-points, cell with vacuum) on 16 vCPUs, summing to 88 min.", "r²SCAN single point, 7 runs: from 29 s (24 atoms, 36 k-points) to 67 s (24 atoms, 42 k-points) on 4 vCPUs (Intel Xeon), summing to 5.9 min.", "r²SCAN single point with band energies, 4 runs (bands at 14 k-points, cell with vacuum): from 2.5 min (72 atoms, 12 k-points) to 7.9 min (120 atoms, 8 k-points) on 16 vCPUs (Intel Xeon), summing to 20 min.", "r²SCAN single point with band energies (24 atoms, 36 k-points, bands at 1 k-point): 27 s on 4 vCPUs (Intel Xeon).", "HSE06 single point with band energies (24 atoms, 36 k-points, bands at 2 k-points): 65 s on 16 vCPUs (AMD EPYC).", "HSE06 single point, 4 runs (cell with vacuum): from 79 s (48 atoms, 4 k-points) to 2.3 min (72 atoms, 2 k-points) on 16 vCPUs (Intel Xeon), summing to 7.2 min.", "Together these used 38 vCPU-hours.", "These runs were for 9 cuts of its faces together."]}}